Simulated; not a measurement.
{"formula": "TaC", "space_group": "Fm-3m", "property": "dilute substitutional solute", "of": {"solute": "Ni"}, "method": {"name": "r²SCAN supercell, relaxed in a fixed cell and corrected for its strain", "program": "dft", "known_error": "In pure non-magnetic metals, plain r²SCAN missed 22 measured heats of solution by 0.13 eV on average and up to 0.5, 32 changes of volume by 0.6 Å³ and up to 3.8, with transition metals' the worst, and 18 bindings with a vacancy by 0.07 eV and up to 0.2, and all three heats at saturation were 0.3 to 0.7 eV too high; no compound was checked."}, "notes": ["One atom of Ni took the place of one of C or Ta in a supercell of 54 atoms that repeats every 9.5 Å, and the atoms were relaxed in the fixed cell. Each of two unlike sites was calculated.", "No site between the atoms was calculated. Each relaxation kept its starting symmetry, so a lower form with less would have been missed. Zero-point motion and the entropy of vibrations are left out.", "The values leave out spin–orbit coupling."], "caution": "Some of these results are doubtful; see the notes after them.", "structure": {"cell": {"a": 4.462}, "sites": [["Ta", "4a", 0, 0, 0], ["C", "4b", 0.5, 0.5, 0.5]], "relaxed_in": "r²SCAN", "starting_structure": "a measured one from the Crystallography Open Database"}, "values": {"replaces": "C", "heat_of_solution_from_its_element_eV": 1.9, "chemical_potential_of_the_replaced_atom_for_that_heat_from_its_element_eV": -0.36, "heat_of_solution_at_saturation_eV": 2.07, "change_of_volume_Å3_per_solute_atom": 7.1}, "ground_state": {"method": "r²SCAN", "program": "dft", "energy_above_hull_meV_per_atom": 0, "magnetic_order": "none"}, "notes_on_the_results": {"notes": ["Its heat of solution on C is 1.90 eV, counted from ferromagnetic fcc Ni (space group Fm-3m). That is for the growth of the host that favours the solute most, with a chemical potential, counted from the element at 0 K, of −0.36 eV for C, in equilibrium with solid Ta₆C₅ (structure by analogy). It would be 2.09 eV on Ta, in the growth that favours each. So those differences aren't site preferences. In a growth in which the host is poorest in C, the Ni prefers the site of C to that of Ta by 0.55 eV. In a growth in which the host is poorest in Ta, the Ni prefers the site of Ta to that of C by 0.16 eV. At saturation the heat on C is 2.07 eV, with chemical potentials, counted from the elements at 0 K, of −0.18 eV for Ni and −0.36 eV for C, in equilibrium with solid Ta₆C₅ (structure by analogy) and solid Ta₂NiC₂ from our own calculations. That heat depends on how stable solid Ta₆C₅ and solid Ta₂NiC₂ really are, for which only a predicted structure was used. The higher that is, the less dissolves.", "Relaxing moves the nearest atoms: 6 Ta by 0.12 Å outwards on average. By the cell's stress and the host's bulk modulus, each atom of Ni would swell the crystal by 7.1 Å³, or 64% of a mean atom's volume. For the fixed cell's strain, 0.06 eV has been taken off its energy there. For so large a misfit, larger cells changed the heats by up to 0.2 eV in our tests. The Ni has next to no moment."]}, "run_times": {"this_property": ["Choice of a supercell: 5 s on 16 vCPUs (Intel Xeon).", "r²SCAN single point, 3 runs (2 atoms, 18×18×18 k-mesh): 5 to 10 s each on 4 vCPUs (Intel Xeon), summing to 22 s.", "r²SCAN single point, 6 runs (54 atoms): from 13 s (3×3×3 k-mesh, spin-polarised) to 60 s (6×6×6 k-mesh, spin-polarised) on 16 vCPUs (AMD EPYC), summing to 2.6 min.", "r²SCAN relaxation in a fixed cell, 7 runs (54 atoms, 3×3×3 k-mesh): from 10 s (4 steps) to 24 s (spin-polarised, 6 steps) on 16 vCPUs (AMD EPYC), summing to 2.1 min.", "Together these used 79 vCPU-minutes.", "Its runs, timed or not, include those on the perfect crystal, but not any shared ones behind its elements' energies and its competing phases."]}}